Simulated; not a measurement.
{"formula": "MoNi3Pt3", "space_group": "P6_3/m", "property": "Bader charges", "method": {"name": "r²SCAN, with Bader's analysis of the density", "program": "our DFT code", "known_error": "In our tests on over 100 crystals, our DFT code's and VASP's mean charges of an element differed by 0.01 e in the median, and by about 0.3 e at most, in perchlorates, where our DFT code's match a calculation with all the electrons."}, "notes": ["A Bader charge is not an oxidation state: in a salt it's usually smaller, and in an alloy it also counts how the atoms share the space.", "Our own script averages the atoms' charges, and gives any maximum of the density on a bond between two like atoms of a non-metal or metalloid to those atoms.", "Electrons between the atoms, as in an electride, count as an atom's unless the density has a maximum there.", "The values leave out spin–orbit coupling."], "values": {"mean_charges_e": {"Mo": 1.02, "Ni": 0.06, "Pt": -0.4}, "mean_basin_volumes_Å3": {"Mo": 12.8, "Ni": 10.6, "Pt": 16.1}}, "structure": {"cell": {"a": 7.057, "c": 4.316}, "sites": [["Mo", "2c", "1/3", "2/3", 0.25], ["Ni", "6h", 0.4878, 0.1065, 0.25], ["Pt", "6h", 0.052, 0.7961, 0.25]], "relaxed_in": "r²SCAN", "starting_structure": "a calculated one from the Alexandria database"}, "ground_state": {"method": "r²SCAN", "program": "our DFT code", "energy_above_hull_meV_per_atom": 118, "magnetic_order": "none"}, "run_times": {"this_property": ["Our DFT code, r²SCAN single point with Bader charges (14 atoms, 588 k-points): 23 s on 16 vCPUs (Intel Xeon)."]}}